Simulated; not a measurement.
{"formula": "Ca3OsN3", "space_group": "P6_3/m", "property": "altermagnetism and spin splitting", "method": {"name": "r²SCAN", "program": "dft", "known_error": "Its classing of a given order agreed with a second analysis for all 137 antiferromagnets in our tests, so it is as sure as the calculated order and structure."}, "notes": ["In the calculated order, spins are opposed in all of the Os–Os pairs at 4.93 Å and in none at 4.96 Å. The real crystal's pattern can be another.", "The values leave out spin–orbit coupling.", "The remaining notes are on the crystal's structure and ground state.", "The magnetic orders were compared without spin–orbit coupling, which is strong on Os, and can change which is lowest.", "r²SCAN can give a metal moments that are too large, or that the real one lacks, and can choose the wrong order."], "caution": "The crystal's structure or ground state is in some doubt; see the notes after the results.", "values": {"is_altermagnet": false, "largest_spin_moment_within_a_sphere_μB": 0.53}, "structure": {"cell": {"a": 7.375, "c": 4.956}, "sites": [["Ca", "6h", 0.3549, 0.095, 0.25], ["Os", "2c", "1/3", "2/3", 0.25], ["N", "6h", 0.1002, 0.7014, 0.25]], "relaxed_in": "r²SCAN", "starting_structure": "a calculated one, made by putting other elements into a structure from the Materials Project or the Crystallography Open Database and relaxing it with the learned potential PET-OMat"}, "ground_state": {"method": "r²SCAN", "program": "dft", "energy_above_hull_meV_per_atom": 67, "magnetic_order": "antiferromagnetic"}, "notes_on_the_results": {"notes": ["It isn't an altermagnet, since an inversion takes one spin's atoms to the other's, which makes the two spins' bands the same at every k-point. None of the orders that were searched is one.", "The remaining notes are on the crystal's structure and ground state.", "The crystal lies 67 meV per atom above another structure of this formula, one from OQMD in space group Cmcm.", "Spin–orbit coupling takes the ground state's density of states at the Fermi level from 0.26 to 0.34 per eV per atom."]}}